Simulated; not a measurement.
{"formula": "Rb2AsP2", "space_group": "Fmmm", "property": "spin–orbit splittings at the band edges", "method": {"name": "r²SCAN with spin–orbit coupling", "program": "dft", "known_error": "In our tests on 11 semiconductors with no atom heavier than tellurium, r²SCAN's split-off energies were typically 5% under the measured ones (in Carrier and Wei, arXiv:cond-mat/0403409), while its gaps are usually too narrow, and its spin splittings have had only one test against measurement (Sakano et al., arXiv:1205.3005)."}, "notes": ["The bands, and so the gap, were made self-consistent with spin–orbit coupling, with no atom moved.", "The crystal has an inversion, which with time reversal keeps every level twofold, so no band's spins are split.", "Coordinates of k are in the reciprocal axes of the conventional cell."], "caution": "The crystal's structure or ground state is in some doubt; see the notes after the results.", "structure": {"cell": {"a": 9.09, "b": 9.745, "c": 14.566}, "sites": [["Rb", "8f", 0.25, 0.25, 0.25], ["Rb", "8h", 0, 0.2227, 0], ["As", "8i", 0, 0, 0.3453], ["P", "16n", 0.2147, 0, 0.4263]], "relaxed_in": "r²SCAN+rVV10", "starting_structure": "a calculated one from the Open Quantum Materials Database"}, "values": {"r²SCAN_gap_without_the_coupling_eV": 0.87, "r²SCAN_gap_with_the_coupling_eV": 0.87, "valence_top_at": "zone-boundary point k = (0, 1, 0)", "conduction_bottom_at": "zone-boundary point k = (0, 1, 0)", "valence_spin_splitting_meV": 0, "valence_spin_splitting_coefficient_α_eV_Å": 0, "conduction_spin_splitting_meV": 0, "conduction_spin_splitting_coefficient_α_eV_Å": 0}, "ground_state": {"method": "r²SCAN+rVV10", "program": "dft", "energy_above_hull_meV_per_atom": 14, "magnetic_order": "none"}, "notes_on_the_results": {"notes": ["Without the coupling, neither edge is a threefold level that lies clear of the other bands, so no split-off energy is given.", "The remaining notes are on the crystal's structure and ground state.", "At its size, the gap in r²SCAN+rVV10 is typically 20 to 40% too narrow, by our tests, and can be under half the real one."]}, "run_times": {"this_property": ["r²SCAN single point, 2 runs (10 atoms): 8 s (32 k-points) and 16 s (128 k-points) on 4 vCPUs (Intel Xeon).", "r²SCAN single point with band energies (10 atoms, 75 k-points, bands at 71 k-points): 9 s on 16 vCPUs (Intel Xeon).", "r²SCAN single point with band energies (10 atoms, 75 k-points, bands at 4 k-points): 5 s on 4 vCPUs (AMD EPYC).", "r²SCAN+SOC single point with band energies (10 atoms, 45 k-points, with a search for the band edges over many further k-points): 10 s on 16 vCPUs (AMD EPYC).", "Together these used 7.0 vCPU-minutes."]}}